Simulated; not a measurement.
{"material": "amorphous Hf₆₂Al₃₈ oxide", "family": "amorphous high-κ oxides", "design": {"base": "Hf", "second": "Al", "second_percent": 38, "third": null, "third_percent": 0, "fourth": null, "fourth_percent": 0, "nitrogen": 0}, "nominal_atomic_percent": {"Al": 13.52, "Hf": 22.06, "O": 64.41}, "method": "One cell of this glass, which learned potentials quenched from the melt and DFT then relaxed. One cell's values scatter about the glass's. Springs kept the hot anions from pairing. So fast a quench leaves more disorder than a real glass has, and the composition may really crystallise or unmix. VASP then calculated the cells in r²SCAN+rVV10 at one k-point, without spin. A cell counts as relaxed if no force is over 0.15 eV/Å. A learned potential proposes how the ions follow a strain or a field, and directions in which it slides are pinned. That can leave one cell's modulus a fifth too high. The moduli are Voigt's averages, an upper bound. Neighbours are counted within 1.32 times the cation's usual distance to its three nearest anions, and their means are over the cations. The mean bond length averages each kind of bond's median. The formation energy is from the elements' crystals and molecules, whose runs had their own cutoff and k-meshes, with no correction. The electrons' responses are plain r²SCAN's. The spectrum is of independent electrons on a finer mesh, with the empty bands raised by HSE06's shift. Tauc's line is fitted where α is 30,000 to 200,000 per cm, and no gap is given where it ends well below the cells' lowest transitions. The index is at 633 nm, from ε∞ in a finite field, with that spectrum's dispersion.", "check_against_measurements": {"summary": "Against measurements on dense films and bulk glasses of oxides and oxynitrides, this method's mean error, and its root-mean-square error in a change, were: density 1% low and 5% (45 cases); Young's modulus 18% low and 21% (29 cases); index 1% high and 3% (34 cases); dielectric constant κ 3% low and 37% (76 cases); Tauc gap 13% low and 23% (31 cases, and 1 with no value). Over amorphous materials of all sorts, they were 1% high and 2% for 50 bond lengths, and 1% high and 13% for 53 coordination numbers. No formation energy or thermal conductivity was compared.", "properties": {"density": {"bar": "met", "least_change_taken_as_resolved": "12%"}, "Young's modulus": {"bar": "missed, with an error in a change of 21% (23% among films), against a bar of 11% and 64% for predicting no change", "least_change_taken_as_resolved": "26%"}, "refractive index": {"bar": "missed, with an error in a change of 4.1% among films, against a bar of 3.5% and 19% for predicting no change", "least_change_taken_as_resolved": "7%"}, "dielectric constant κ": {"bar": "missed, with an error in a change of 37% (45% among films), against a bar of 15% and 90% for predicting no change", "least_change_taken_as_resolved": "57%"}, "Tauc gap": {"bar": "missed, with an error in a change of 23%, against a bar of 9% and 39% for predicting no change", "least_change_taken_as_resolved": "26%"}, "mean bond length": {"bar": "missed, with an error in a change of 2.7% among films, against a bar of 2% and 22% for predicting no change", "least_change_taken_as_resolved": "4%"}, "mean coordination number": {"bar": "missed, with an error in a change of 13% (15% among films), against a bar of 10% and 69% for predicting no change", "least_change_taken_as_resolved": "17%"}}}, "atoms_in_the_cell": {"Al": 14, "Hf": 22, "O": 65}, "density_g_per_cm3": 7.355, "youngs_modulus_gpa": 149.42, "mean_coordination": 5.611, "mean_bond_length_angstrom": 2.007, "formation_energy_ev_per_atom": -3.539, "static_dielectric_constant": 14.827, "refractive_index": 1.948, "tauc_gap_ev": 5.563, "bulk_modulus_gpa": 130.554, "shear_modulus_gpa": 57.063, "electronic_dielectric_constant": 3.699, "hse06_gap_between_levels_at_gamma_ev": 4.938, "failures": [], "structure_from_the_learned_potential": {"cubic_cell_side_angstrom": 10.659, "positions_angstrom": {"Al": [[4.136, 1.518, 3.575], [2.461, 0.313, 0.896], [3.683, 4.096, 4.406], [3.052, 3.524, 10.508], [9.698, 1.793, 6.825], [9.432, 6.941, 5.028], [8.061, 2.286, 1.241], [6.953, 10.596, 2.762], [5.833, 3.623, 2.192], [5.325, 2.811, 6.767], [0.048, 1.1, 3.892], [6.14, 3.16, 9.749], [9.011, 4.966, 10.653], [8.962, 9.732, 4.79]], "Hf": [[5.791, 6.044, 5.735], [5.453, 6.177, 10.493], [8.215, 5.448, 2.895], [2.687, 9.458, 3.778], [7.666, 8.069, 7.648], [4.097, 0.595, 9.029], [3.278, 8.0, 7.695], [7.997, 0.564, 8.886], [8.324, 4.42, 7.901], [0.296, 7.282, 2.136], [2.373, 1.248, 6.192], [0.597, 10.067, 8.9], [0.406, 3.564, 1.805], [0.016, 4.246, 5.391], [5.129, 7.033, 2.748], [8.015, 8.118, 0.294], [0.796, 5.438, 8.923], [2.269, 6.568, 5.365], [7.63, 2.1, 4.584], [9.817, 10.569, 1.409], [2.713, 7.964, 0.191], [5.666, 10.055, 5.925]], "O": [[10.361, 4.469, 7.42], [2.672, 8.576, 5.793], [5.841, 1.163, 3.269], [9.97, 8.651, 0.893], [4.092, 7.233, 9.417], [8.687, 6.361, 1.05], [6.054, 1.303, 9.294], [8.908, 5.269, 4.771], [8.683, 3.138, 5.977], [2.025, 4.577, 4.956], [6.271, 3.633, 7.961], [4.337, 3.28, 2.941], [4.57, 8.766, 3.452], [3.519, 9.902, 10.478], [2.241, 4.214, 9.154], [7.476, 6.035, 6.932], [4.744, 4.191, 10.267], [3.98, 0.107, 5.038], [9.862, 0.272, 7.784], [6.202, 7.701, 1.105], [0.295, 6.346, 5.51], [4.099, 6.478, 6.651], [0.678, 2.318, 6.36], [3.141, 0.524, 2.523], [1.394, 0.244, 4.701], [7.113, 3.669, 3.483], [6.852, 7.288, 9.355], [10.473, 2.905, 3.868], [1.792, 6.524, 7.485], [6.705, 6.533, 3.975], [8.653, 2.33, 8.257], [9.293, 0.813, 5.256], [10.009, 10.036, 3.383], [7.526, 4.343, 9.88], [2.098, 0.312, 8.05], [7.694, 9.785, 1.422], [0.798, 0.152, 0.008], [9.309, 5.929, 9.099], [3.261, 2.418, 4.869], [6.131, 8.095, 6.285], [1.934, 9.112, 1.732], [6.396, 2.587, 0.873], [2.238, 3.776, 1.368], [9.038, 8.387, 5.985], [4.491, 9.748, 7.663], [8.772, 1.158, 0.086], [1.723, 8.454, 9.035], [3.881, 6.621, 1.188], [6.176, 5.284, 1.721], [8.808, 3.828, 1.537], [7.246, 9.949, 4.393], [7.181, 10.083, 7.388], [4.078, 5.909, 4.136], [0.414, 1.389, 2.098], [1.708, 7.567, 3.613], [8.668, 9.205, 9.278], [8.288, 1.257, 2.685], [10.588, 4.181, 10.532], [3.962, 1.956, 7.462], [6.263, 1.511, 5.944], [10.613, 5.351, 2.648], [3.181, 1.728, 10.497], [5.126, 4.097, 5.589], [1.151, 6.7, 0.313], [9.241, 7.451, 3.368]]}}, "structure_relaxed_by_dft": {"cubic_cell_side_angstrom": 10.646, "positions_angstrom": {"Al": [[4.13, 1.517, 3.581], [2.462, 0.304, 0.895], [3.681, 4.095, 4.402], [3.045, 3.519, 10.495], [9.681, 1.796, 6.812], [9.412, 6.924, 5.03], [8.054, 2.276, 1.236], [6.937, 10.57, 2.747], [5.824, 3.617, 2.189], [5.317, 2.803, 6.757], [0.051, 1.1, 3.883], [6.132, 3.156, 9.738], [9.002, 4.964, 10.644], [8.97, 9.708, 4.772]], "Hf": [[5.778, 6.043, 5.729], [5.45, 6.169, 10.475], [8.201, 5.433, 2.896], [2.68, 9.451, 3.784], [7.66, 8.061, 7.633], [4.089, 0.59, 9.017], [3.266, 8.0, 7.697], [7.986, 0.562, 8.869], [8.306, 4.42, 7.892], [0.289, 7.285, 2.143], [2.368, 1.246, 6.199], [0.564, 10.026, 8.892], [0.404, 3.568, 1.802], [0.014, 4.24, 5.38], [5.127, 7.029, 2.746], [8.019, 8.1, 0.285], [0.793, 5.436, 8.909], [2.265, 6.561, 5.362], [7.625, 2.075, 4.57], [9.818, 10.562, 1.398], [2.712, 7.945, 0.201], [5.658, 10.037, 5.902]], "O": [[10.342, 4.472, 7.41], [2.671, 8.576, 5.785], [5.838, 1.153, 3.276], [9.961, 8.639, 0.881], [4.09, 7.226, 9.407], [8.682, 6.352, 1.06], [6.044, 1.305, 9.283], [8.883, 5.258, 4.773], [8.667, 3.131, 5.969], [2.022, 4.572, 4.939], [6.261, 3.632, 7.953], [4.333, 3.271, 2.94], [4.586, 8.768, 3.473], [3.525, 9.88, 10.469], [2.244, 4.212, 9.135], [7.471, 6.032, 6.918], [4.734, 4.181, 10.258], [3.96, 0.113, 5.041], [9.847, 0.287, 7.768], [6.207, 7.682, 1.101], [0.291, 6.334, 5.496], [4.083, 6.482, 6.642], [0.673, 2.324, 6.344], [3.138, 0.522, 2.525], [1.392, 0.246, 4.698], [7.112, 3.652, 3.472], [6.848, 7.281, 9.341], [10.439, 2.899, 3.856], [1.778, 6.528, 7.471], [6.697, 6.523, 3.969], [8.629, 2.328, 8.242], [9.291, 0.807, 5.243], [10.018, 10.017, 3.367], [7.515, 4.347, 9.87], [2.083, 0.282, 8.04], [7.685, 9.774, 1.403], [0.806, 0.145, 10.644], [9.297, 5.942, 9.101], [3.261, 2.42, 4.878], [6.119, 8.078, 6.265], [1.923, 9.106, 1.733], [6.394, 2.588, 0.87], [2.238, 3.798, 1.367], [9.035, 8.379, 5.982], [4.492, 9.739, 7.655], [8.763, 1.155, 0.076], [1.711, 8.432, 9.043], [3.886, 6.612, 1.191], [6.164, 5.277, 1.723], [8.803, 3.818, 1.53], [7.253, 9.948, 4.389], [7.155, 10.062, 7.383], [4.075, 5.909, 4.135], [0.423, 1.399, 2.088], [1.708, 7.561, 3.608], [8.697, 9.189, 9.243], [8.285, 1.242, 2.675], [10.573, 4.173, 10.51], [3.953, 1.957, 7.466], [6.251, 1.502, 5.942], [10.585, 5.347, 2.659], [3.164, 1.721, 10.484], [5.119, 4.094, 5.586], [1.145, 6.687, 0.326], [9.224, 7.452, 3.374]]}}, "run_times": ["melt and quench on the learned potential PET-MAD-S 1.6 (with VASP's single points, to correct its pressure), 4 runs (101 to 104 atoms): 3,769 to 8,519 s each on 4 vCPUs (AMD EPYC, Intel Xeon).", "r²SCAN+rVV10 relaxation in VASP, 6 runs (101 to 104 atoms): 342 to 562 s each on 16 vCPUs (AMD EPYC, Intel Xeon).", "r²SCAN response to a field in VASP, 4 runs (101 to 104 atoms): 656 to 1,629 s each on 16 vCPUs (AMD EPYC, Intel Xeon).", "r²SCAN+rVV10 force constants in VASP, 4 runs (101 to 104 atoms): 468 to 982 s each on 16 vCPUs (AMD EPYC, Intel Xeon).", "r²SCAN+rVV10 elastic constants in VASP, 6 runs (101 to 104 atoms): 790 to 1,553 s each on 16 vCPUs (AMD EPYC, Intel Xeon).", "HSE06 levels in VASP, 4 runs (101 to 104 atoms): 134 to 232 s each on 16 vCPUs (AMD EPYC, Intel Xeon).", "r²SCAN optical spectrum in VASP, 4 runs (101 to 104 atoms): 490 to 878 s each on 16 vCPUs (AMD EPYC, Intel Xeon).", "melt and quench on the learned potential PET-MAD-S 1.6, 2 runs (104 atoms): 3,423 to 3,674 s each on 4 vCPUs (Intel Xeon)."]}